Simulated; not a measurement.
{"material": "amorphous Ga₂O₃ on InGaAs₂", "family": "amorphous insulators on silicon, germanium and other cubic channels", "design": {"channel": "InGaAs2", "host": "Ga", "guest": null, "share": 0.2, "nitrogen": 0}, "what": "one periodic stack of amorphous Ga₂O₃ and InGaAs₂(001), with two interfaces", "formula": "Ga92In24As40O114", "method": "A stack is periodic, with two abrupt interfaces on InGaAs₂(001), and has no native oxide, interlayer, hydrogen or fixed charge. Both of the channel's faces end in Ga and In. The insulator has just enough extra anions to take the electrons of the faces' cut bonds. The channel is an unstrained, ordered cell of eight atoms, and not a random alloy. The insulator was melted and quenched between the faces by the learned potential PET-MAD, with every mass set to 25 u, under restraints that keep the channel whole, its back bonds free of anions, the anions apart and the film unpolarised. Then r²SCAN relaxed it for up to about eight steps at one k-point, with the channel's inner planes held, and lined up the two sides by the potentials at their atoms. The insulator's edges are medians over 6 cells of the glass alone, which PET-MAD quenched and r²SCAN relaxed. They are from PBE0 with 1/ε∞ of exact exchange, in one snapshot of PET-MAD's zero-point and 300 K vibrations. The channel's edges are HSE06's at r²SCAN's lattice, with the valence edge raised as spin–orbit coupling raises r²SCAN's. The code is our DFT code, but for the channel's lattice and spin–orbit shift and the glass's ε∞, which are VASP's.", "check_against_measurements": {"summary": "This method failed its check, against internal photoemission from one group on 12 channels and photoemission from seven groups on silicon. Between channels, a change in the insulator's conduction edge over the channel's valence edge was 0.68 eV off (root mean square), where 0.5 was allowed and predicting no change gives 0.70. A change of insulator was 0.69 eV off for electrons, against 0.64, and 0.87 for holes, against 0.92. Without silica, both were about twice as far off as predicting no change. Against internal photoemission, the conduction edges of insulators other than silica lay 0.5 eV too low on silicon, on average, and 0.5 eV too high on germanium. Barriers for holes were 0.7 eV too high on average, and Al₂O₃'s and HfO₂'s on silicon 0.9 to 2.3 eV too high. Nine of the alloy channels weren't compared, SiGe among them. The channel's gap, which the barrier for electrons subtracts, is unchecked, as are the density, the permittivity and the bonds.", "properties": {}}, "caveats": ["The potential feels no long-range field, and it sets where the ions near the interface end up, and so the interface's dipole. Melting eight pairs again in r²SCAN moved their mean barriers by up to 0.7 eV, and the standard errors leave that out.", "A stack has a gap if r²SCAN gives it over 0.3 eV at its one k-point. The others are averaged in, and the mean is unsound if they are the majority.", "By our own rule, a cell is partly crystallised if its cations' strongest Bragg peak is over half a perfect crystal's. Glassy ones have 0.15 to 0.4 of it, and some lie between.", "The hybrid's gaps of these glasses can miss those of real films by about 2 eV either way. Silica's is 9.9 eV against a measured 8.9 (Afanas'ev and Stesmans, 2000)."], "this_stack": {"electron_barrier_ev": 0.938, "hole_barrier_ev": 3.228, "r2scan_gap_at_one_k_point_ev": 1.282}, "mean_of_all_stacks": {"electron_barrier_ev": 0.755, "hole_barrier_ev": 3.411, "percent_with_a_gap": 100.0}, "partly_crystallised": false, "strongest_bragg_peak_of_the_cations": 0.183, "mean_atom_of_the_channel_faces": {"bonds_to_insulator_anions": 2.188, "bonds_to_insulator_cations": 0.438, "bonds_along_the_face": 0.0, "share_with_under_four_bonds": 0.0}, "largest_force_left_ev_angstrom": 0.06, "quench_ps": 14.1, "structure_from_learned_potential": {"lattice_angstrom": [[11.782, 0.0, 0.0], [0.0, 11.782, 0.0], [0.0, 0.0, 34.556]], "sites_fractional": [["Ga", 0.9959, 0.0042, 0.4184], ["In", 0.2348, 0.2309, 0.4299], ["Ga", 0.9966, 0.4905, 0.4198], ["In", 0.2692, 0.7695, 0.4259], ["Ga", 0.4831, 0.9908, 0.429], ["In", 0.7718, 0.2811, 0.4245], ["Ga", 0.5194, 0.5381, 0.4379], ["In", 0.7716, 0.7608, 0.4245], ["As", 0.1175, 0.364, 0.3824], ["As", 0.3816, 0.1229, 0.3851], ["As", 0.1201, 0.8743, 0.3819], ["As", 0.3948, 0.6291, 0.3873], ["As", 0.6052, 0.3836, 0.3896], ["As", 0.8812, 0.1352, 0.3806], ["As", 0.6172, 0.8786, 0.3875], ["As", 0.8921, 0.6299, 0.3807], ["Ga", 0.0004, 0.252, 0.3389], ["In", 0.2524, 0.002, 0.3402], ["Ga", 0.0055, 0.7522, 0.3393], ["In", 0.2545, 0.5, 0.3438], ["Ga", 0.5009, 0.2525, 0.3437], ["In", 0.7478, 0.002, 0.3414], ["Ga", 0.5032, 0.7515, 0.3422], ["In", 0.7451, 0.4981, 0.3431], ["As", 0.1151, 0.125, 0.2983], ["As", 0.385, 0.375, 0.2983], ["As", 0.1151, 0.625, 0.2983], ["As", 0.385, 0.875, 0.2983], ["As", 0.6151, 0.125, 0.2983], ["As", 0.885, 0.375, 0.2983], ["As", 0.6151, 0.625, 0.2983], ["As", 0.885, 0.875, 0.2983], ["Ga", 0.0, 0.0, 0.2557], ["In", 0.25, 0.25, 0.2557], ["Ga", 0.0, 0.5, 0.2557], ["In", 0.25, 0.75, 0.2557], ["Ga", 0.5, 0.0, 0.2557], ["In", 0.75, 0.25, 0.2557], ["Ga", 0.5, 0.5, 0.2557], ["In", 0.75, 0.75, 0.2557], ["As", 0.1151, 0.375, 0.2131], ["As", 0.385, 0.125, 0.2131], ["As", 0.1151, 0.875, 0.2131], ["As", 0.385, 0.625, 0.2131], ["As", 0.6151, 0.375, 0.2131], ["As", 0.885, 0.125, 0.2131], ["As", 0.6151, 0.875, 0.2131], ["As", 0.885, 0.625, 0.2131], ["Ga", 0.0, 0.25, 0.1705], ["In", 0.25, 0.0, 0.1705], ["Ga", 0.0, 0.75, 0.1705], ["In", 0.25, 0.5, 0.1705], ["Ga", 0.5, 0.25, 0.1705], ["In", 0.75, 0.0, 0.1705], ["Ga", 0.5, 0.75, 0.1705], ["In", 0.75, 0.5, 0.1705], ["As", 0.1151, 0.125, 0.1279], ["As", 0.385, 0.375, 0.1279], ["As", 0.1151, 0.625, 0.1279], ["As", 0.385, 0.875, 0.1279], ["As", 0.6151, 0.125, 0.1279], ["As", 0.885, 0.375, 0.1279], ["As", 0.6151, 0.625, 0.1279], ["As", 0.885, 0.875, 0.1279], ["Ga", 0.9972, 0.002, 0.0825], ["In", 0.2499, 0.249, 0.0848], ["Ga", 0.0042, 0.4952, 0.0863], ["In", 0.2499, 0.75, 0.0834], ["Ga", 0.5011, 0.0004, 0.0862], ["In", 0.7559, 0.2459, 0.0856], ["Ga", 0.4999, 0.5086, 0.0843], ["In", 0.7499, 0.7523, 0.0832], ["As", 0.1133, 0.3692, 0.0418], ["As", 0.3848, 0.1201, 0.0427], ["As", 0.1095, 0.8711, 0.0399], ["As", 0.3921, 0.6345, 0.0396], ["As", 0.6272, 0.3815, 0.045], ["As", 0.891, 0.1362, 0.0382], ["As", 0.6184, 0.8892, 0.0429], ["As", 0.8935, 0.6181, 0.0434], ["Ga", 0.0234, 0.2408, 0.9908], ["In", 0.2712, 0.9718, 0.0006], ["Ga", 0.0187, 0.718, 0.9976], ["In", 0.2504, 0.4969, 0.0041], ["Ga", 0.4877, 0.2726, 0.0094], ["In", 0.7414, 0.0206, 0.9975], ["Ga", 0.5076, 0.7732, 0.9968], ["In", 0.8005, 0.4595, 0.0025], ["Ga", 0.6185, 0.9267, 0.674], ["O", 0.7441, 0.8539, 0.9041], ["Ga", 0.7239, 0.6159, 0.4951], ["Ga", 0.3482, 0.412, 0.4949], ["O", 0.9347, 0.7031, 0.9511], ["Ga", 0.4764, 0.595, 0.5425], ["Ga", 0.1624, 0.4528, 0.6882], ["O", 0.7652, 0.9904, 0.7622], ["Ga", 0.1787, 0.9423, 0.6266], ["Ga", 0.3684, 0.8958, 0.9249], ["Ga", 0.1349, 0.9657, 0.7295], ["O", 0.1236, 0.601, 0.6855], ["O", 0.144, 0.6758, 0.8921], ["O", 0.8329, 0.0927, 0.5764], ["O", 0.4052, 0.2505, 0.6642], ["O", 0.6314, 0.357, 0.566], ["O", 0.6642, 0.8634, 0.5732], ["Ga", 0.3555, 0.8696, 0.5085], ["Ga", 0.9337, 0.4275, 0.4953], ["O", 0.1135, 0.0655, 0.8752], ["O", 0.7526, 0.2359, 0.4801], ["O", 0.7638, 0.4103, 0.7922], ["Ga", 0.7117, 0.9996, 0.5613], ["Ga", 0.7696, 0.1679, 0.6789], ["Ga", 0.7247, 0.0057, 0.896], ["Ga", 0.3311, 0.7385, 0.5878], ["Ga", 0.9008, 0.0338, 0.783], ["Ga", 0.3667, 0.0459, 0.786], ["O", 0.9648, 0.5211, 0.8987], ["O", 0.8842, 0.4048, 0.444], ["O", 0.5435, 0.0237, 0.6338], ["Ga", 0.152, 0.5922, 0.5002], ["Ga", 0.639, 0.8911, 0.7656], ["O", 0.9436, 0.9273, 0.8195], ["O", 0.3562, 0.5799, 0.8669], ["O", 0.8712, 0.9217, 0.9802], ["O", 0.4521, 0.8382, 0.8812], ["O", 0.4121, 0.8622, 0.6054], ["O", 0.0942, 0.7446, 0.8204], ["O", 0.7451, 0.6176, 0.6792], ["Ga", 0.5482, 0.1819, 0.644], ["Ga", 0.5444, 0.1205, 0.7345], ["O", 0.2363, 0.6192, 0.5963], ["O", 0.9234, 0.7782, 0.6996], ["O", 0.5398, 0.2828, 0.957], ["O", 0.4157, 0.0025, 0.5378], ["Ga", 0.2265, 0.651, 0.936], ["O", 0.0922, 0.113, 0.5404], ["O", 0.125, 0.1558, 0.9634], ["Ga", 0.1071, 0.8286, 0.5406], ["Ga", 0.7702, 0.2669, 0.7742], ["O", 0.2857, 0.0546, 0.6132], ["O", 0.9907, 0.5215, 0.8106], ["O", 0.188, 0.2026, 0.6598], ["Ga", 0.0778, 0.6277, 0.5917], ["O", 0.9699, 0.9099, 0.536], ["O", 0.3605, 0.7278, 0.9333], ["O", 0.2367, 0.9637, 0.7767], ["O", 0.7652, 0.1897, 0.8252], ["O", 0.6176, 0.6557, 0.8872], ["Ga", 0.4053, 0.1797, 0.8781], ["Ga", 0.2781, 0.2152, 0.7084], ["O", 0.0898, 0.0925, 0.4485], ["O", 0.6221, 0.7009, 0.9724], ["O", 0.3861, 0.1355, 0.7403], ["O", 0.2008, 0.9144, 0.5094], ["O", 0.487, 0.6577, 0.5961], ["O", 0.5994, 0.7809, 0.6526], ["O", 0.6167, 0.1908, 0.7755], ["Ga", 0.9563, 0.3882, 0.6061], ["Ga", 0.7217, 0.7479, 0.8627], ["O", 0.7196, 0.5738, 0.6087], ["Ga", 0.2071, 0.8086, 0.7881], ["Ga", 0.8144, 0.6809, 0.7236], ["O", 0.6351, 0.1355, 0.5488], ["O", 0.2202, 0.9306, 0.9439], ["Ga", 0.9762, 0.0436, 0.5676], ["O", 0.5346, 0.0843, 0.4705], ["Ga", 0.2161, 0.6417, 0.843], ["O", 0.3551, 0.321, 0.8984], ["Ga", 0.6408, 0.2271, 0.9228], ["O", 0.9633, 0.6844, 0.6197], ["O", 0.0281, 0.3235, 0.5139], ["O", 0.8439, 0.6874, 0.7795], ["O", 0.6222, 0.0174, 0.8561], ["O", 0.43, 0.8993, 0.9756], ["O", 0.3888, 0.8878, 0.4562], ["O", 0.9255, 0.1879, 0.7724], ["Ga", 0.8477, 0.6028, 0.6392], ["O", 0.3103, 0.7211, 0.8103], ["O", 0.186, 0.834, 0.5878], ["Ga", 0.9426, 0.7569, 0.8132], ["Ga", 0.6729, 0.1191, 0.4951], ["Ga", 0.0478, 0.1551, 0.6427], ["O", 0.6803, 0.0817, 0.9406], ["O", 0.8664, 0.0672, 0.884], ["Ga", 0.8938, 0.409, 0.7019], ["Ga", 0.4271, 0.0152, 0.5938], ["O", 0.6565, 0.6124, 0.4471], ["O", 0.771, 0.2934, 0.9056], ["Ga", 0.2976, 0.2154, 0.6208], ["O", 0.8353, 0.3647, 0.5749], ["Ga", 0.3922, 0.4142, 0.6712], ["O", 0.8005, 0.7482, 0.4851], ["Ga", 0.4265, 0.3935, 0.9424], ["Ga", 0.1043, 0.2688, 0.5538], ["O", 0.2873, 0.3773, 0.7132], ["Ga", 0.8541, 0.2181, 0.8669], ["O", 0.9689, 0.3164, 0.8764], ["Ga", 0.8787, 0.4052, 0.9211], ["O", 0.9752, 0.9885, 0.736], ["Ga", 0.8716, 0.8435, 0.9375], ["O", 0.4206, 0.1366, 0.8263], ["Ga", 0.8426, 0.9157, 0.7148], ["O", 0.748, 0.9842, 0.5079], ["Ga", 0.4566, 0.6659, 0.8946], ["Ga", 0.0209, 0.4483, 0.8539], ["O", 0.225, 0.7071, 0.4772], ["O", 0.9857, 0.8518, 0.9006], ["O", 0.6308, 0.5955, 0.5365], ["Ga", 0.8629, 0.8872, 0.4958], ["Ga", 0.7248, 0.4849, 0.5639], ["O", 0.9221, 0.3516, 0.9703], ["O", 0.9043, 0.4538, 0.6504], ["O", 0.7601, 0.4967, 0.9453], ["O", 0.044, 0.3545, 0.7082], ["Ga", 0.8622, 0.5228, 0.7841], ["Ga", 0.1817, 0.0723, 0.9218], ["O", 0.3092, 0.3796, 0.4465], ["Ga", 0.2532, 0.4615, 0.5848], ["Ga", 0.5577, 0.7974, 0.6016], ["Ga", 0.9859, 0.6809, 0.8986], ["O", 0.558, 0.9656, 0.7219], ["O", 0.4995, 0.523, 0.9282], ["O", 0.901, 0.9071, 0.445], ["Ga", 0.639, 0.5893, 0.9374], ["Ga", 0.6079, 0.6099, 0.6495], ["O", 0.0755, 0.4701, 0.5866], ["O", 0.2603, 0.432, 0.6415], ["O", 0.7638, 0.9999, 0.6769], ["O", 0.1754, 0.4765, 0.8492], ["Ga", 0.1542, 0.0594, 0.495], ["O", 0.8857, 0.5359, 0.7306], ["O", 0.0178, 0.2457, 0.6005], ["O", 0.372, 0.3666, 0.9915], ["O", 0.1303, 0.807, 0.7421], ["O", 0.0431, 0.0186, 0.6157], ["O", 0.1522, 0.6471, 0.9825], ["O", 0.2814, 0.1393, 0.4821], ["O", 0.1514, 0.8924, 0.6765], ["O", 0.5159, 0.4988, 0.6677], ["O", 0.3451, 0.0704, 0.9091], ["Ga", 0.6036, 0.1567, 0.8287], ["O", 0.5589, 0.2236, 0.8767], ["Ga", 0.4197, 0.1306, 0.5054], ["O", 0.8208, 0.5121, 0.5184], ["O", 0.4935, 0.9443, 0.7913], ["O", 0.7153, 0.808, 0.7265], ["Ga", 0.5295, 0.8961, 0.8405], ["O", 0.7027, 0.2172, 0.6306], ["O", 0.2341, 0.4799, 0.5248], ["Ga", 0.0089, 0.2019, 0.7264], ["O", 0.4121, 0.463, 0.5679], ["O", 0.2635, 0.4942, 0.9381], ["O", 0.6484, 0.809, 0.8196], ["O", 0.8704, 0.7013, 0.8581], ["Ga", 0.9932, 0.9752, 0.8693], ["Ga", 0.4835, 0.3238, 0.5636], ["O", 0.4588, 0.5256, 0.4883], ["O", 0.4344, 0.2834, 0.5152], ["O", 0.387, 0.738, 0.5356], ["Ga", 0.2821, 0.4523, 0.8856], ["Ga", 0.0793, 0.7442, 0.6962], ["O", 0.2437, 0.2958, 0.5769], ["O", 0.0735, 0.6779, 0.5391], ["O", 0.4526, 0.1992, 0.5959], ["O", 0.1515, 0.1306, 0.7289], ["O", 0.8019, 0.2884, 0.7172], ["O", 0.6119, 0.1844, 0.6933], ["Ga", 0.7378, 0.2379, 0.5786], ["O", 0.0362, 0.5345, 0.4702], ["O", 0.9368, 0.1628, 0.6786]]}, "structure_after_r2scan": {"lattice_angstrom": [[11.782, 0.0, 0.0], [0.0, 11.782, 0.0], [0.0, 0.0, 34.556]], "sites_fractional": [["Ga", 0.99, 0.9999, 0.4183], ["In", 0.2263, 0.2239, 0.4297], ["Ga", 0.9896, 0.4863, 0.4197], ["In", 0.263, 0.7652, 0.4259], ["Ga", 0.4766, 0.985, 0.4288], ["In", 0.7655, 0.2748, 0.4244], ["Ga", 0.5122, 0.5345, 0.4382], ["In", 0.7644, 0.7547, 0.4246], ["As", 0.1127, 0.3612, 0.3827], ["As", 0.3791, 0.1214, 0.3856], ["As", 0.1158, 0.8717, 0.3822], ["As", 0.3909, 0.6272, 0.3871], ["As", 0.5998, 0.38, 0.39], ["As", 0.878, 0.1326, 0.3805], ["As", 0.6127, 0.8752, 0.3878], ["As", 0.8885, 0.6276, 0.3808], ["Ga", 0.9979, 0.2495, 0.3386], ["In", 0.2501, 0.9995, 0.3406], ["Ga", 0.0027, 0.75, 0.3391], ["In", 0.2512, 0.4971, 0.344], ["Ga", 0.4986, 0.2499, 0.3433], ["In", 0.7449, 0.9984, 0.3415], ["Ga", 0.5006, 0.7495, 0.342], ["In", 0.7417, 0.4947, 0.3434], ["As", 0.1151, 0.125, 0.2983], ["As", 0.385, 0.375, 0.2983], ["As", 0.1151, 0.625, 0.2983], ["As", 0.385, 0.875, 0.2983], ["As", 0.6151, 0.125, 0.2983], ["As", 0.885, 0.375, 0.2983], ["As", 0.6151, 0.625, 0.2983], ["As", 0.885, 0.875, 0.2983], ["Ga", 0.0, 0.0, 0.2557], ["In", 0.25, 0.25, 0.2557], ["Ga", 0.0, 0.5, 0.2557], ["In", 0.25, 0.75, 0.2557], ["Ga", 0.5, 0.0, 0.2557], ["In", 0.75, 0.25, 0.2557], ["Ga", 0.5, 0.5, 0.2557], ["In", 0.75, 0.75, 0.2557], ["As", 0.1151, 0.375, 0.2131], ["As", 0.385, 0.125, 0.2131], ["As", 0.1151, 0.875, 0.2131], ["As", 0.385, 0.625, 0.2131], ["As", 0.6151, 0.375, 0.2131], ["As", 0.885, 0.125, 0.2131], ["As", 0.6151, 0.875, 0.2131], ["As", 0.885, 0.625, 0.2131], ["Ga", 0.0, 0.25, 0.1705], ["In", 0.25, 0.0, 0.1705], ["Ga", 0.0, 0.75, 0.1705], ["In", 0.25, 0.5, 0.1705], ["Ga", 0.5, 0.25, 0.1705], ["In", 0.75, 0.0, 0.1705], ["Ga", 0.5, 0.75, 0.1705], ["In", 0.75, 0.5, 0.1705], ["As", 0.1151, 0.125, 0.1279], ["As", 0.385, 0.375, 0.1279], ["As", 0.1151, 0.625, 0.1279], ["As", 0.385, 0.875, 0.1279], ["As", 0.6151, 0.125, 0.1279], ["As", 0.885, 0.375, 0.1279], ["As", 0.6151, 0.625, 0.1279], ["As", 0.885, 0.875, 0.1279], ["Ga", 0.9965, 0.0016, 0.0825], ["In", 0.2502, 0.2485, 0.0845], ["Ga", 0.0033, 0.4955, 0.0861], ["In", 0.2489, 0.7503, 0.0835], ["Ga", 0.5008, 0.0005, 0.086], ["In", 0.7549, 0.2468, 0.0855], ["Ga", 0.4992, 0.5082, 0.0844], ["In", 0.7489, 0.7527, 0.0834], ["As", 0.1099, 0.3673, 0.0419], ["As", 0.3845, 0.1191, 0.0421], ["As", 0.1068, 0.8698, 0.0396], ["As", 0.3913, 0.6344, 0.0399], ["As", 0.6263, 0.3821, 0.0444], ["As", 0.8903, 0.1357, 0.0382], ["As", 0.617, 0.8876, 0.0426], ["As", 0.891, 0.6179, 0.0435], ["Ga", 0.0204, 0.2405, 0.9908], ["In", 0.2685, 0.9708, 0.0009], ["Ga", 0.0155, 0.7165, 0.9975], ["In", 0.2475, 0.4968, 0.0053], ["Ga", 0.4857, 0.2727, 0.0095], ["In", 0.7402, 0.0199, 0.9976], ["Ga", 0.504, 0.7724, 0.9969], ["In", 0.7985, 0.4597, 0.0023], ["Ga", 0.6068, 0.9215, 0.6737], ["O", 0.7386, 0.8505, 0.904], ["Ga", 0.7161, 0.6113, 0.4956], ["Ga", 0.3398, 0.4062, 0.4946], ["O", 0.9308, 0.7002, 0.951], ["Ga", 0.4673, 0.5884, 0.5424], ["Ga", 0.1512, 0.4469, 0.6885], ["O", 0.756, 0.9845, 0.7624], ["Ga", 0.169, 0.9359, 0.6265], ["Ga", 0.3623, 0.8911, 0.9252], ["Ga", 0.1244, 0.9606, 0.7294], ["O", 0.1145, 0.5956, 0.687], ["O", 0.1393, 0.6729, 0.8924], ["O", 0.8245, 0.0853, 0.5764], ["O", 0.3942, 0.245, 0.6644], ["O", 0.6215, 0.3496, 0.5664], ["O", 0.656, 0.8569, 0.5738], ["Ga", 0.3484, 0.8634, 0.5084], ["Ga", 0.9246, 0.421, 0.4947], ["O", 0.1064, 0.0622, 0.8755], ["O", 0.7476, 0.2289, 0.4803], ["O", 0.7537, 0.4072, 0.7909], ["Ga", 0.7038, 0.992, 0.5606], ["Ga", 0.7586, 0.1622, 0.6784], ["Ga", 0.7176, 0.002, 0.8957], ["Ga", 0.3213, 0.7319, 0.5878], ["Ga", 0.8916, 0.0284, 0.7828], ["Ga", 0.3571, 0.0414, 0.7862], ["O", 0.9588, 0.518, 0.8979], ["O", 0.8771, 0.3992, 0.4433], ["O", 0.531, 0.0178, 0.6342], ["Ga", 0.1439, 0.5863, 0.4999], ["Ga", 0.6289, 0.8865, 0.7657], ["O", 0.9375, 0.9229, 0.819], ["O", 0.3497, 0.5774, 0.8673], ["O", 0.8691, 0.9218, 0.9792], ["O", 0.4434, 0.8344, 0.8811], ["O", 0.4017, 0.856, 0.6054], ["O", 0.0864, 0.7388, 0.8204], ["O", 0.7334, 0.6135, 0.6786], ["Ga", 0.5375, 0.1761, 0.6437], ["Ga", 0.5341, 0.1157, 0.7343], ["O", 0.2267, 0.6129, 0.5967], ["O", 0.913, 0.7737, 0.6997], ["O", 0.5344, 0.2814, 0.9569], ["O", 0.4076, 0.9961, 0.5379], ["Ga", 0.2219, 0.6474, 0.9363], ["O", 0.0842, 0.1061, 0.5405], ["O", 0.1212, 0.1545, 0.9632], ["Ga", 0.0993, 0.8218, 0.54], ["Ga", 0.7593, 0.2625, 0.7743], ["O", 0.2758, 0.0485, 0.6135], ["O", 0.9836, 0.5122, 0.8092], ["O", 0.1773, 0.1962, 0.66], ["Ga", 0.0682, 0.6221, 0.5915], ["O", 0.9622, 0.9033, 0.536], ["O", 0.3563, 0.7238, 0.9341], ["O", 0.2277, 0.9584, 0.7765], ["O", 0.7541, 0.1899, 0.8256], ["O", 0.6119, 0.6536, 0.8871], ["Ga", 0.3976, 0.1772, 0.8782], ["Ga", 0.2676, 0.2097, 0.7084], ["O", 0.0817, 0.0885, 0.4492], ["O", 0.6176, 0.6992, 0.9721], ["O", 0.3761, 0.1309, 0.7405], ["O", 0.1938, 0.9083, 0.5097], ["O", 0.4789, 0.6513, 0.5967], ["O", 0.5877, 0.7761, 0.6527], ["O", 0.6071, 0.1852, 0.7752], ["Ga", 0.9471, 0.3817, 0.6057], ["Ga", 0.7153, 0.7452, 0.8624], ["O", 0.709, 0.5648, 0.6086], ["Ga", 0.1978, 0.8034, 0.7877], ["Ga", 0.8036, 0.6758, 0.7231], ["O", 0.6272, 0.128, 0.5484], ["O", 0.2146, 0.927, 0.9443], ["Ga", 0.9677, 0.0365, 0.5674], ["O", 0.5283, 0.0774, 0.4707], ["Ga", 0.2106, 0.6381, 0.8432], ["O", 0.3493, 0.3182, 0.8985], ["Ga", 0.6338, 0.2235, 0.9228], ["O", 0.954, 0.6764, 0.6203], ["O", 0.017, 0.3166, 0.5143], ["O", 0.8372, 0.6825, 0.7791], ["O", 0.6135, 0.0133, 0.8561], ["O", 0.4256, 0.8981, 0.9756], ["O", 0.383, 0.8817, 0.4564], ["O", 0.9143, 0.1827, 0.7721], ["Ga", 0.8364, 0.5955, 0.6389], ["O", 0.3025, 0.7169, 0.8096], ["O", 0.1756, 0.8271, 0.5879], ["Ga", 0.935, 0.7531, 0.813], ["Ga", 0.6666, 0.1124, 0.4947], ["Ga", 0.0373, 0.1485, 0.6426], ["O", 0.6752, 0.0787, 0.9403], ["O", 0.8588, 0.0633, 0.8827], ["Ga", 0.8818, 0.4026, 0.7016], ["Ga", 0.4165, 0.0089, 0.5934], ["O", 0.6478, 0.6105, 0.4478], ["O", 0.7651, 0.2893, 0.9061], ["Ga", 0.287, 0.2093, 0.6208], ["O", 0.8255, 0.3573, 0.5751], ["Ga", 0.3809, 0.4089, 0.6715], ["O", 0.7952, 0.7418, 0.4855], ["Ga", 0.4201, 0.3922, 0.9427], ["Ga", 0.0944, 0.2616, 0.5536], ["O", 0.2756, 0.3712, 0.7133], ["Ga", 0.8462, 0.2149, 0.8669], ["O", 0.9619, 0.3124, 0.8756], ["Ga", 0.8729, 0.4023, 0.9208], ["O", 0.9649, 0.984, 0.7356], ["Ga", 0.8669, 0.8401, 0.9373], ["O", 0.4116, 0.1325, 0.8263], ["Ga", 0.8318, 0.9105, 0.7147], ["O", 0.7403, 0.9767, 0.5075], ["Ga", 0.4511, 0.6618, 0.895], ["Ga", 0.0148, 0.444, 0.8534], ["O", 0.2165, 0.702, 0.4773], ["O", 0.9801, 0.8484, 0.9], ["O", 0.6218, 0.589, 0.5367], ["Ga", 0.8566, 0.8814, 0.4952], ["Ga", 0.7148, 0.4769, 0.5634], ["O", 0.9185, 0.3508, 0.9702], ["O", 0.8932, 0.4462, 0.6502], ["O", 0.7562, 0.4954, 0.945], ["O", 0.0323, 0.3496, 0.7087], ["Ga", 0.8544, 0.5183, 0.7834], ["Ga", 0.1759, 0.0684, 0.922], ["O", 0.2993, 0.373, 0.4468], ["Ga", 0.2434, 0.4556, 0.5845], ["Ga", 0.5475, 0.7923, 0.6015], ["Ga", 0.9811, 0.6778, 0.8985], ["O", 0.5483, 0.9609, 0.7218], ["O", 0.4946, 0.5208, 0.9284], ["O", 0.8947, 0.902, 0.4446], ["Ga", 0.6342, 0.587, 0.9373], ["Ga", 0.5959, 0.6038, 0.6485], ["O", 0.066, 0.4646, 0.5869], ["O", 0.2489, 0.426, 0.6417], ["O", 0.7524, 0.9944, 0.6772], ["O", 0.1688, 0.4735, 0.8492], ["Ga", 0.1475, 0.0529, 0.495], ["O", 0.8739, 0.5305, 0.7298], ["O", 0.0086, 0.2393, 0.6007], ["O", 0.3713, 0.3693, 0.9928], ["O", 0.1181, 0.8022, 0.7423], ["O", 0.0333, 0.0119, 0.6158], ["O", 0.1487, 0.6449, 0.9829], ["O", 0.2748, 0.132, 0.4823], ["O", 0.141, 0.8874, 0.6765], ["O", 0.5029, 0.4962, 0.6685], ["O", 0.3383, 0.0673, 0.909], ["Ga", 0.5939, 0.1524, 0.8287], ["O", 0.5512, 0.2198, 0.8767], ["Ga", 0.4131, 0.1241, 0.505], ["O", 0.811, 0.5043, 0.5182], ["O", 0.4841, 0.9401, 0.7915], ["O", 0.7052, 0.8023, 0.7269], ["Ga", 0.5213, 0.892, 0.8406], ["O", 0.6924, 0.2092, 0.6301], ["O", 0.226, 0.4742, 0.5251], ["Ga", 0.9984, 0.1963, 0.7263], ["O", 0.4033, 0.4569, 0.5688], ["O", 0.2589, 0.4905, 0.9383], ["O", 0.6404, 0.8059, 0.8194], ["O", 0.8637, 0.6975, 0.8579], ["Ga", 0.9865, 0.9719, 0.8689], ["Ga", 0.4735, 0.3175, 0.5634], ["O", 0.4498, 0.5206, 0.4888], ["O", 0.4256, 0.2773, 0.5151], ["O", 0.3783, 0.7315, 0.5359], ["Ga", 0.2758, 0.449, 0.8856], ["Ga", 0.0688, 0.7394, 0.6962], ["O", 0.2331, 0.2898, 0.5771], ["O", 0.0654, 0.6713, 0.5392], ["O", 0.4422, 0.1935, 0.596], ["O", 0.141, 0.1256, 0.7291], ["O", 0.7899, 0.2824, 0.7171], ["O", 0.6011, 0.1789, 0.693], ["Ga", 0.7285, 0.2303, 0.5781], ["O", 0.0279, 0.5283, 0.4706], ["O", 0.9262, 0.1573, 0.6786]]}, "definitions": "The barrier for holes is the channel's valence edge less the insulator's, and that for electrons is the insulator's conduction edge less the channel's. By our own rule, the glass's valence edge passes over one filled level for every 20 anions, which in oxides usually puts it 0.2 to 0.7 eV under the highest, and with nitrogen can put it further. Its conduction edge passes over up to as many empty levels that are spread over fewer than ten atoms.", "run_times": ["r²SCAN and HSE06 on the channel's crystal in our DFT code (8 atoms): 279 s on 16 vCPUs (AMD EPYC).", "melt, quench and vibrations of the glass with PET-MAD, 6 runs (125 atoms): 2,142 to 2,286 s each on 4 vCPUs (AMD EPYC).", "r²SCAN relaxation of the glass in our DFT code, 6 runs (125 atoms): 135 to 645 s each on 16 vCPUs (AMD EPYC, Intel Xeon).", "levels of the glass in our DFT code, once with HSE06 and twice with dielectric-dependent PBE0, 6 runs (125 atoms): 434 to 827 s each on 16 vCPUs (AMD EPYC).", "melt and quench of the insulator on the channel with PET-MAD, 10 runs (270 atoms): 715 to 1,886 s each on 16 vCPUs (AMD EPYC, Intel Xeon).", "r²SCAN relaxation of the stack in our DFT code, 10 runs (270 atoms): 262 to 925 s each on 16 vCPUs (AMD EPYC, Intel Xeon)."]}